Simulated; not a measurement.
{"formula": "Pd8Bi2Te", "space_group": "C2/m", "property": "band gap", "method": {"name": "HSE06, without phonons or spin–orbit coupling, but for the values that name the coupling", "program": "dft", "known_error": "In our tests HSE06 closed several narrow gaps, of up to 0.3 eV, and an optical one of 0.75 eV. A zero can also be false where the real crystal has a lower symmetry."}, "notes": ["The calculation keeps the crystal's symmetry, so it could miss a gap that needs orbitals or charges to order, or atoms to pair."], "structure": {"cell": {"a": 15.115, "b": 4.386, "c": 6.038, "beta": 103.43}, "sites": [["Pd", "4i", 0.0853, 0, 0.4402], ["Pd", "4i", 0.1657, 0, 0.9191], ["Pd", "4i", 0.3402, 0, 0.7943], ["Pd", "4i", 0.473, 0, 0.2508], ["Bi", "4i", 0.3, 0, 0.3298], ["Te", "2a", 0, 0, 0]], "relaxed_in": "r²SCAN", "starting_structure": "a calculated one from the Alexandria database"}, "values": {"band_gap_eV": 0.0, "band_gap_with_spin_orbit_eV": 0.0}, "ground_state": {"method": "r²SCAN", "program": "dft", "energy_above_hull_meV_per_atom": 33, "band_gap_eV": 0.0, "band_gap_with_spin_orbit_eV": 0.0, "magnetic_order": "none"}, "notes_on_the_results": {"notes": ["When HSE06 is made self-consistent with spin–orbit coupling, there is still no gap."]}, "run_times": {"this_property": ["HSE06 single point with band energies (11 atoms, 100 k-points, bands at 11 k-points): 70 s on 16 vCPUs (Intel Xeon).", "HSE06 single point (11 atoms, 100 k-points): 47 s on 16 vCPUs (Intel Xeon).", "r²SCAN+SOC single point with band energies (11 atoms, 162 k-points, with a search for the band edges over many further k-points): 42 s on 16 vCPUs (AMD EPYC).", "HSE06+SOC single point with band energies (11 atoms, 100 k-points, bands at 4 k-points): 8.1 min on 32 vCPUs (Intel Xeon).", "Together these used 5.0 vCPU-hours."]}}